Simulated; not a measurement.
{"formula": "Cu2CdSiTe4", "space_group": "I-42m", "property": "second-order optical susceptibility", "method": {"name": "r²SCAN perturbation theory to third order, for the electrons at low frequency with the ions held, on the structure from r²SCAN+rVV10", "program": "The DFT code, with our own scripts for the figures over directions", "known_error": "The error of these figures isn't known, since our tests against measurement counted no such run."}, "notes": ["The response has local fields but no excitons, and keeps r²SCAN's own gap, which is about 0.8 eV on its k-mesh, though a mesh can miss the band edges.", "A direction in square brackets is a lattice vector's.", "The values leave out spin–orbit coupling.", "The remaining notes are on the crystal's structure and ground state.", "r²SCAN+rVV10 puts Cu's and Ag's filled d levels too high, so such a compound's gap is typically 0.6 to 1.1 eV too narrow, and can close.", "With spin–orbit coupling a gap in r²SCAN+rVV10 is usually too narrow, so it needn't be nearer the real one than the gap without."], "caution": "Some of these results are doubtful; see the notes after them.", "structure": {"cell": {"a": 6.117, "c": 11.784}, "sites": [["Cu", "4d", 0, 0.5, 0.25], ["Cd", "2a", 0, 0, 0], ["Si", "2b", 0, 0, 0.5], ["Te", "8i", 0.2299, 0.2299, 0.3651]], "relaxed_in": "r²SCAN+rVV10", "starting_structure": "a calculated one from the Materials Project"}, "values": {"powder_d_pm_per_V": null, "largest_d_with_pump_and_harmonic_polarised_alike_pm_per_V": null}, "ground_state": {"method": "r²SCAN+rVV10", "program": "dft", "energy_above_hull_meV_per_atom": 6, "magnetic_order": "none"}, "notes_on_the_results": {"notes": ["This run failed a check, so its figures are only in these notes, as calculated, and aren't given as values. The program's own bound on the numerical error of its third-order response, in r²SCAN, stayed over a quarter of the largest entry on the meshes that were tried.", "d = χ⁽²⁾/2 in pm/V, with x, y and z along a, b and c: d₁₄ = −181, and symmetry gives the rest.", "Kurtz and Perry's root mean square over orientations, as for a powder, is 153 pm/V. With the pump and its harmonic polarised alike, d reaches 209 pm/V, along [221].", "The electrons' refractive index at low frequency is 3.246 for light polarised across c and 3.333 along it. Miller's ratio, the powder's d over the cube of the mean susceptibility of 9.73, is 0.166 pm/V.", "The k-points, the basis and the real-space grids leave an error of up to about 100% of the largest entry of χ⁽²⁾. That is the program's own bound, whose part from the k-points was 2 to 25 times the true error in our tests. Where copper's 3d shell is filled, it lies too high in r²SCAN, which tends to make the gap far too narrow, so the electrons' response may be several times too large."]}, "run_times": {"this_property": ["r²SCAN DFPT Raman tensors and χ⁽²⁾ with their ground state, 2 runs (8 atoms): 42 min (4×4×4 k-mesh, 288-point k-mesh for the field's response in a reduced basis) and 92 min (5×5×5 k-mesh, 640-point k-mesh for the field's response in a reduced basis) on 16 vCPUs (AMD EPYC)."]}}